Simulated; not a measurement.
{"formula": "Sr2FeTeO6", "space_group": "P-1", "property": "magnetic ground state among collinear orders", "method": {"name": "r²SCAN+U (U = 2.5 eV on Fe)", "program": "dft", "known_error": "On oxides and halides with a U in our tests, it told rightly whether a magnet has a net moment or is an antiferromagnet in 158 of 184, missed measured ordered moments by 0.3 μB on average, and gave an order to 10 of 11 that really have none. Its competing phases and elements may have used one too. Put on one zero, their energies agreed within 0.13 meV per atom in nine of ten, but about one magnetic run in fifty ended in another state."}, "notes": ["The moments are spins alone, and a site's is that within a sphere whose radius is about 0.4 of its atom's shortest bond.", "The values with spin–orbit coupling rest on a further run, with no atom moved and the spins started along c. All the others leave it out.", "In our tests on oxides, the gap in r²SCAN with a U missed measured ones by 0.5 eV on average, and was about as often too wide as too narrow.", "With a U, an order of the d orbitals can distort a crystal far more than it really does."], "caution": "Some of these results are doubtful; see the notes after them.", "structure": {"cell": {"a": 5.616, "b": 5.631, "c": 5.638, "alpha": 91.07, "beta": 119.08, "gamma": 119.17}, "sites": [["Sr", "2i", 0.4926, 0.2453, 0.7454], ["Fe", "1a", 0, 0, 0], ["Te", "1g", 0, 0.5, 0.5], ["O", "2i", 0.0039, 0.2304, 0.2858], ["O", "2i", 0.0746, 0.3272, 0.7965], ["O", "2i", 0.47, 0.7722, 0.6949]], "relaxed_in": "r²SCAN+U (U = 2.5 eV on Fe)", "starting_structure": "a calculated one from the Alexandria database"}, "values": {"magnetic_order": "antiferromagnetic", "kind_of_order_is_decided_in_this_method": true, "net_moment_μB_per_formula_unit": 0.0, "site_moments_μB": {"Fe": [3.4, -3.4]}, "with_spin_orbit": {"sizes_of_spin_moments_μB": {"Fe": 3.4}}, "without_it_on_the_same_k_points": {"sizes_of_spin_moments_μB": {"Fe": 3.4}}, "list_of_orders_from_another_structure_or_filling": [{"order": "the ground state's order (spins opposed in 3/4 of the Fe–Fe pairs at 5.65 Å and half at 5.67 Å)", "energy_meV_per_magnetic_atom": -18.1}, {"order": "spins opposed in half of the Fe–Fe pairs at 5.65 Å and all at 5.67 Å", "energy_meV_per_magnetic_atom": -12.7}, {"order": "spins opposed in half of the Fe–Fe pairs at 5.65 Å and half at 5.67 Å", "energy_meV_per_magnetic_atom": -11.5}, {"order": "spins opposed in 3/4 of the Fe–Fe pairs at 5.65 Å and none at 5.67 Å", "energy_meV_per_magnetic_atom": -10.7}, {"order": "parallel spins", "energy_meV_per_magnetic_atom": 0}]}, "ground_state": {"method": "r²SCAN+U", "program": "dft", "energy_above_hull_meV_per_atom": 18}, "notes_on_the_results": {"notes": ["By their coarse meshes of k-points, the list's energies can be several meV off.", "The runs in the list of orders had another structure, spin state or filling of the orbitals than the ground state, so their energies don't measure the coupling of its spins.", "The crystal's relaxation began in space group C2/m with 10 atoms in the primitive cell, and didn't keep that symmetry.", "Spins are opposed in all of the Fe–Fe pairs at 5.63 Å and in 1/3 at 5.69 Å. The spins form alternating (−1 1 1) layers, 3.9 Å apart.", "This is the lowest state found from seven collinear starts. The list's distances and energies, per Fe, are from rougher runs with fewer k-points, on the structure to which parallel spins first relaxed. With the two compared states relaxed and with the full k-points, this state lies 21 meV per Fe below parallel spins. The list leaves out further states, from −10.3 up.", "Parallel spins gain 31 meV per Fe by a distortion that changes the crystal's symmetry, to which an opposed order led, and the comparison allows for that.", "The electrons with a U may settle in several states, and this is the lowest that a search found in this cell. The orbitals with a U have less symmetry than the starting structure, and the atoms were free to follow."]}}